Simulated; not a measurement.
{"material": "HfN on 6H-SiC(0001)", "family": "contacts to silicon carbide", "design": {"semiconductor": "6H-SiC", "face": "(0001)", "contact": "HfN"}, "name": "HfN on 6H-SiC(0001)", "semiconductor": "6H-SiC", "semiconductor_face": "(0001)", "contact": "HfN", "contact_structure": "rock salt", "contact_space_group": "Fm-3m", "spin": "none, so any magnetic order is left out", "terminating_element": null, "segregated_element": null, "method": "Periodic cells of alternating semiconductor and contact, each with two interfaces and its own orientation of the contact, which takes the strain. The learned potential PET-MAD chose each cell's endings and arrangement. Our DFT code then relaxed all but the semiconductor's middle in r²SCAN (PAW, 480 eV). A barrier joins r²SCAN's Fermi level to the bulk's HSE06 band edges through the electrostatic potential in that middle, with spin–orbit coupling in the valence edge. It is the named face's, and the interface energy is the mean of that face's and the opposite one's. The interface energy is against the bulk semiconductor and the strained contact, whose strain energy is the learned potential's, at the chemical potentials given, which are in the middle of any range that is left free, and against the pure element for any added atoms. That with no reservoir has each cell at the potentials that favour it least, of those that the two crystals allow. A relaxation has settled once its forces are under 0.12 eV/Å and the next step promises under 0.03 eV, or once they are under 0.35 eV/Å and two steps have gained under 0.03 eV.", "check_against_measurements": {"summary": "This method failed its comparison with measurements on such contacts. Against 8 published barriers of cleanly laid or reacted contacts on bare 6H-SiC, it was 0.39 eV off (root mean square), and 0.18 eV too high on average. Seven more, on oxygen-covered 3C-SiC, were 0.71 eV too low. Over all 15, the difference between two contacts was 0.51 eV off, which is worse than the 0.41 eV of predicting none, and had the right sign in only 12 of 23 pairs that differ by 0.2 eV or more. Most compounds, and interface energies, are unchecked. The calculated gaps are 0.11 to 0.14 eV under the measured ones in Hara's thesis (Kyoto University). So these values are this method's, and aren't known to be a real contact's.", "properties": {}}, "notes": ["with one cell, the barrier is that of the arrangement found, and another search could give a different one", "on this polar face the barrier is rough, as the potential's slope in the semiconductor's middle is followed in a straight line to the face", "every interface is clean and at 0 K; the search lets the outer 3 to 4 Å of each crystal mix, which for a reactive metal can take up most or all of the contact, as that may be only 11 Å thick", "the search is short and can miss the lowest arrangement, and the barriers have no image lowering or band bending", "the k-mesh is shifted to leave out the zone's centre, so states at a band's very edge aren't sampled; a negative barrier means that the Fermi level lies in the band, and its size is rough", "VASP supplied the band edges' small steps from the k-mesh to the true extrema, and the spin–orbit shift", "the search could add or remove outer atoms, so the element that meets the contact needn't be the one that usually ends this face"], "electron_barrier_eV": 1.13, "hole_barrier_eV": 1.77, "hse06_band_gap_eV": 2.91, "interface_energy_J_per_m2": 0.72, "interface_energy_with_no_reservoir_J_per_m2": 0.72, "values_are": "means over the cells", "cells_without_a_result": 0, "barrier_standard_error_eV": 0.27, "barrier_standard_error_is": "from the 0.27 eV by which such a contact's cells usually scatter", "chemical_potentials_against_the_elements_eV": {"Si": -0.36, "C": -0.36, "Hf": -1.88, "N": -1.88}, "cells": [{"contact_face": "(111)", "contact_strains_percent": [-3.9, -3.9], "area_angstrom2": 24.6, "formula": "C27Hf15N15Si27", "electron_barrier_eV": 1.13, "hole_barrier_eV": 1.77, "interface_energy_J_per_m2": 0.72, "rough_electron_barrier_at_the_opposite_face_eV": 0.37, "k_mesh": [6, 6, 1], "largest_force_eV_per_angstrom": 0.094, "relaxation_settled": true, "thickest_mixed_layer_angstrom": 0.0, "contact_atoms": 30, "contact_atoms_over_3.6_angstrom_from_the_semiconductors": 18, "structure_from_the_learned_potential": {"lattice_angstrom": [[0.0, 5.329, 0.0], [-4.615, -2.664, 0.0], [1.539, -0.878, 36.315]], "species": ["Hf", "Hf", "Hf", "N", "N", "N", "Hf", "Hf", "Hf", "C", "C", "C", "Si", "Si", "Si", "C", "C", "C", "Si", "Si", "Si", "C", "C", "C", "Si", "Si", "Si", "C", "C", "C", "Si", "Si", "Si", "C", "C", "C", "Si", "Si", "Si", "C", "C", "C", "Si", "Si", "Si", "C", "C", "C", "Si", "Si", "Si", "C", "C", "C", "Si", "Si", "Si", "C", "C", "C", "Si", "Si", "Si", "N", "N", "N", "Hf", "Hf", "Hf", "N", "N", "N", "Hf", "Hf", "Hf", "N", "N", "N", "Hf", "Hf", "Hf", "N", "N", "N"], "cartesian_positions_angstrom": [[-1.539, -0.893, -14.828], [-0.001, 1.771, -14.828], [-3.078, 1.771, -14.828], [0.0, 3.548, -13.48], [-1.538, 0.883, -13.48], [-3.077, -1.781, -13.48], [-1.541, 2.661, -12.113], [-0.003, -0.004, -12.113], [-3.079, -0.004, -12.113], [-3.077, -1.778, -10.397], [-1.539, 0.886, -10.397], [-4.616, 0.886, -10.397], [-1.539, -0.888, -9.738], [-0.001, 1.776, -9.738], [-3.078, 1.776, -9.738], [-4.616, -0.889, -7.868], [-1.539, -0.889, -7.868], [-3.077, 1.775, -7.868], [-4.616, -2.666, -7.223], [-1.539, 2.663, -7.223], [-3.077, -0.001, -7.223], [-3.078, -0.0, -5.348], [-0.002, -0.001, -5.348], [-1.54, 2.664, -5.348], [-0.001, 1.776, -4.711], [-1.539, 4.44, -4.711], [-3.078, 1.776, -4.711], [0.0, 1.776, -2.831], [-1.538, 4.441, -2.831], [-3.077, 1.776, -2.831], [-1.538, 0.888, -2.204], [-3.077, -1.776, -2.204], [0.0, 3.553, -2.204], [-1.538, 0.888, -0.317], [-3.077, -1.776, -0.317], [0.0, 3.553, -0.317], [-3.077, 0.0, 0.314], [0.0, 0.0, 0.314], [-1.538, 2.664, 0.314], [-3.077, 0.0, 2.206], [0.0, 0.0, 2.206], [-1.538, 2.664, 2.206], [-1.538, 0.888, 2.831], [-3.077, -1.776, 2.831], [0.0, 3.553, 2.831], [-1.538, 0.888, 4.721], [-3.076, -1.776, 4.721], [0.0, 3.552, 4.721], [0.0, 1.776, 5.345], [-1.538, 4.441, 5.345], [-3.077, 1.776, 5.345], [-3.077, 1.779, 7.238], [-1.539, 4.443, 7.239], [-4.615, -0.886, 7.239], [-1.539, 2.667, 7.861], [-4.616, 2.667, 7.861], [-3.077, 0.003, 7.862], [-1.538, 2.667, 9.764], [-4.615, 2.667, 9.764], [-3.076, 0.003, 9.765], [-4.615, -0.885, 10.377], [-1.538, 4.444, 10.377], [-3.076, 1.78, 10.377], [-4.612, -0.883, 12.124], [-1.536, 4.446, 12.124], [-3.074, 1.781, 12.123], [-3.074, 3.558, 13.306], [-1.536, 0.893, 13.306], [-4.612, 0.893, 13.306], [-3.074, 0.004, 14.664], [-4.612, 2.669, 14.664], [-1.536, 2.669, 14.664], [-1.537, 4.446, 16.043], [-3.075, 1.781, 16.043], [-4.613, -0.883, 16.043], [-4.613, 0.893, 17.405], [-1.536, 0.893, 17.405], [-3.074, 3.558, 17.405], [-3.076, 0.006, 18.763], [-4.614, 2.67, 18.763], [-1.538, 2.67, 18.763], [-1.536, 4.446, 20.136], [-3.075, 1.781, 20.136], [-4.613, -0.883, 20.136]]}, "structure_relaxed_in_r2scan": {"lattice_angstrom": [[0.0, 5.329, 0.0], [-4.615, -2.664, 0.0], [1.55, -0.891, 36.241]], "species": ["Hf", "Hf", "Hf", "N", "N", "N", "Hf", "Hf", "Hf", "C", "C", "C", "Si", "Si", "Si", "C", "C", "C", "Si", "Si", "Si", "C", "C", "C", "Si", "Si", "Si", "C", "C", "C", "Si", "Si", "Si", "C", "C", "C", "Si", "Si", "Si", "C", "C", "C", "Si", "Si", "Si", "C", "C", "C", "Si", "Si", "Si", "C", "C", "C", "Si", "Si", "Si", "C", "C", "C", "Si", "Si", "Si", "N", "N", "N", "Hf", "Hf", "Hf", "N", "N", "N", "Hf", "Hf", "Hf", "N", "N", "N", "Hf", "Hf", "Hf", "N", "N", "N"], "cartesian_positions_angstrom": [[-1.549, -0.883, -14.825], [-0.011, 1.781, -14.825], [-3.087, 1.781, -14.825], [-0.006, 3.555, -13.511], [-1.544, 0.89, -13.511], [-3.083, -1.774, -13.511], [-1.537, 2.663, -12.12], [0.001, -0.002, -12.12], [-3.076, -0.002, -12.12], [-3.078, -1.777, -10.391], [-1.539, 0.887, -10.391], [-4.616, 0.888, -10.391], [-1.539, -0.889, -9.754], [-0.0, 1.776, -9.754], [-3.077, 1.776, -9.754], [-4.614, -0.889, -7.868], [-1.538, -0.889, -7.868], [-3.076, 1.776, -7.868], [-4.615, -2.665, -7.236], [-1.538, 2.664, -7.236], [-3.076, -0.001, -7.236], [-3.076, -0.0, -5.344], [0.0, -0.001, -5.344], [-1.538, 2.664, -5.344], [0.0, 1.776, -4.717], [-1.538, 4.44, -4.717], [-3.076, 1.776, -4.717], [0.0, 1.776, -2.831], [-1.538, 4.441, -2.831], [-3.077, 1.776, -2.831], [-1.538, 0.888, -2.204], [-3.077, -1.776, -2.204], [0.0, 3.553, -2.204], [-1.538, 0.888, -0.317], [-3.077, -1.776, -0.317], [0.0, 3.553, -0.317], [-3.077, 0.0, 0.314], [0.0, 0.0, 0.314], [-1.538, 2.664, 0.314], [-3.077, 0.0, 2.206], [0.0, 0.0, 2.206], [-1.538, 2.664, 2.206], [-1.538, 0.888, 2.831], [-3.077, -1.776, 2.831], [0.0, 3.553, 2.831], [-1.538, 0.889, 4.715], [-3.076, -1.775, 4.715], [0.0, 3.554, 4.715], [0.0, 1.778, 5.347], [-1.538, 4.442, 5.347], [-3.076, 1.778, 5.346], [-3.076, 1.777, 7.23], [-1.538, 4.442, 7.23], [-4.615, -0.887, 7.23], [-1.538, 2.666, 7.868], [-4.615, 2.666, 7.868], [-3.076, 0.001, 7.868], [-1.539, 2.666, 9.757], [-4.616, 2.666, 9.757], [-3.077, 0.002, 9.757], [-4.616, -0.886, 10.379], [-1.539, 4.442, 10.38], [-3.078, 1.778, 10.38], [-4.615, -0.886, 12.118], [-1.538, 4.442, 12.118], [-3.077, 1.778, 12.118], [-3.072, 3.552, 13.312], [-1.534, 0.887, 13.312], [-4.61, 0.887, 13.312], [-3.074, 0.001, 14.643], [-4.613, 2.665, 14.643], [-1.536, 2.665, 14.643], [-1.537, 4.442, 16.002], [-3.075, 1.778, 16.002], [-4.613, -0.887, 16.002], [-4.611, 0.888, 17.363], [-1.535, 0.888, 17.363], [-3.073, 3.553, 17.363], [-3.071, -0.001, 18.718], [-4.609, 2.664, 18.718], [-1.532, 2.664, 18.718], [-1.533, 4.44, 20.094], [-3.071, 1.776, 20.094], [-4.61, -0.889, 20.094]]}}], "run_times": ["structure search with the learned potential PET-MAD, 2 runs (84 to 193 atoms): 422 to 1,324 s each on 16 vCPUs (AMD EPYC).", "r²SCAN relaxation in our DFT code (84 atoms): 156 s on 16 vCPUs (AMD EPYC).", "r²SCAN single point in our DFT code (84 atoms): 177 s on 16 vCPUs (AMD EPYC)."]}